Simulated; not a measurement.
{"formula": "BaSnS2", "space_group": "P2_1/c", "property": "relaxed structure and ground state", "method": {"name": "optB88-vdW", "program": "VASP 6.6.1", "in_general": "The crystal is relaxed with density functional theory in VASP, a plane-wave PAW code, using optB88-vdW, a nonlocal van der Waals functional, with spin. DFT starts from a learned potential's guess (PET-MAD or PET-OMat) where that lies near the starting structure, and from the starting structure too where the guess goes far. A few collinear magnetic orders are tried wherever a moment survives, and the relaxation keeps the starting symmetry unless such an order lowers it. All this is at 0 K, for perfectly ordered crystals, without zero-point energy, spin–orbit coupling or a Hubbard U. VASP gives the energies, forces and stresses, and our own optimiser moves the atoms and the cell, with the stress corrected for the finite cutoff."}, "structure": {"cell": {"a": 6.138, "b": 12.26, "c": 6.282, "beta": 96.17}, "sites": [["Ba", "4e", 0.0537, 0.122, 0.2614], ["Sn", "4e", 0.4638, 0.63, 0.7039], ["S", "4e", 0.1141, 0.1232, 0.7671], ["S", "4e", 0.4361, 0.6592, 0.1186]], "relaxed_in": "optB88-vdW", "starting_structure": "a measured one from the Crystallography Open Database", "before_relaxation": {"space_group": "P2_1/c", "cell": {"a": 6.085, "b": 12.14, "c": 6.236, "beta": 97.06}, "sites": [["Ba", "4e", 0.0567, 0.1204, 0.2589], ["Sn", "4e", 0.4588, 0.6307, 0.6982], ["S", "4e", 0.1249, 0.1239, 0.7668], ["S", "4e", 0.4301, 0.6619, 0.1084]]}}, "values": {"volume_Å3_per_atom": 29.38, "density_g_per_cm3": 4.52, "formation_energy_eV_per_atom": -1.466, "band_gap_eV": 1.72, "least_direct_gap_eV": 1.8, "magnetic_order": "none"}, "measured": ["Measured at an unlisted temperature: a = 6.085 Å, b = 12.140 Å, c = 6.236 Å and β = 97.06° (Iglesias and Steinfink, Acta Crystallographica B 29, 1480, 1973; COD 2106986). The relaxed volume is 2.8% larger. In the measured cell, the relaxed fractional coordinates put every atom within 0.08 Å of its measured place."], "notes_on_the_results": {"notes": ["Relaxed BaSnS₂: space group P2_1/c, 16 atoms in the primitive cell, 29.38 Å³ per atom, 4.52 g/cm³", "Neighbours: Ba has 6 S at 3.15 to 3.21 Å. Sn has 3 S (1 at 2.58, 1 at 2.64 and 1 at 2.65 Å) [SnS₃ trigonal pyramid]. S1 has 1 Sn at 2.58 Å and 4 Ba at 3.15 to 3.18 Å. S2 has 2 Sn at 2.64 and 2.65 Å (109° apart) and 2 Ba at 3.17 and 3.21 Å.", "Formation energy: −1.466 eV per atom, from bcc Ba (space group Im-3m), grey Sn (space group Fd-3m) and orthorhombic S₈ (space group Fddd).", "Magnetism: no moments survive from a start with parallel spins.", "Band gap (optB88-vdW): 1.72 eV, indirect, from a point near k = (0.46, 0, −0.36) to the zone-boundary point k = (0.5, 0, 0). The least direct gap is 1.80 eV, at a point near k = (0.5, 0, −0.36). Here k is in the reciprocal axes of the conventional cell."]}, "run_times": {"this_calculation": ["VASP, optB88-vdW single point, 2 runs (16 atoms): 68 s (12 k-points, spin-polarised, light settings) and 89 s (48 k-points) on 32 vCPUs.", "The learned potential PET-OMat, finite-difference Hessian to precondition DFT's relaxation, 2 runs (16 atoms): 10 to 11 s each on 4 vCPUs (AMD EPYC).", "VASP, optB88-vdW relaxation, 2 runs (16 atoms): 3.1 min (12 k-points, 4 steps) and 4.2 min (48 k-points, 3 steps) on 32 vCPUs.", "VASP, optB88-vdW single point with band energies (16 atoms, 18 k-points, bands at 185 k-points): 8.5 min on 32 vCPUs (Intel Xeon).", "Together these used 9.9 vCPU-hours."]}}